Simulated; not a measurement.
{"formula": "SrIrIO6", "space_group": "P312", "property": "refractive index and optical absorption", "method": {"name": "r²SCAN with spin–orbit coupling, by independent particles, with the shift that would give HSE06's gap without the coupling, and without excitons, local fields or phonons", "program": "dft", "known_error": "In our tests it missed 15 measured gaps of compounds of Tl, Pb or Bi by 0.4 eV on average, mostly too low, and eight refractive indices were 4% too high."}, "notes": ["Each transition is smeared by 0.1 eV, which limits how well an onset is placed.", "The onsets share the error of HSE06's gap. We have no test on such crystals, and in our tests on nine compounds of Pd, Pt or Ir without moments, none an oxide, fluoride or chloride, HSE06 missed the measured gap by 0.3 eV on average, either way.", "The remaining notes are on the crystal's structure and ground state.", "In our tests on compounds of Rh, Ir, Pd, Pt or Au with oxygen or a halogen, the gap in r²SCAN was typically 30 to 50% narrower than HSE06's, which may itself be too wide.", "With spin–orbit coupling a gap in r²SCAN is usually too narrow, so it needn't be nearer the real one than the gap without."], "structure": {"cell": {"a": 5.273, "c": 5.343}, "sites": [["Sr", "1a", 0, 0, 0], ["Ir", "1d", "1/3", "2/3", 0.5], ["I", "1f", "2/3", "1/3", 0.5], ["O", "6l", 0.3724, 0.011, 0.6993]], "relaxed_in": "r²SCAN", "starting_structure": "a calculated one from the Alexandria database"}, "values": {"refractive_index_at_long_wavelengths": 2.31, "electronic_permittivity": 5.33, "refractive_index_at_589_nm": 2.93, "refractive_index_at_589_nm_by_polarisation": {"across c": 3.31, "along c": 1.99}, "birefringence_at_long_wavelengths": 0.542, "birefringence_at_589_nm": 1.313, "abbe_number": null, "onset_of_direct_absorption_at_1_per_μm_eV": 2.19, "onset_above_band_gap_eV": 0.17, "onset_of_direct_absorption_at_10_per_μm_eV": 2.29, "direct_absorption_at_589_nm_per_μm": 0, "efficiency_of_an_ideal_solar_cell_0.5_μm_thick_by_direct_absorption_percent": 17.1}, "ground_state": {"method": "r²SCAN", "program": "dft", "energy_above_hull_meV_per_atom": 65, "magnetic_order": "none"}, "notes_on_the_results": {"notes": ["Every transition is moved up by 0.97 eV, which without the coupling would make the least direct gap 2.58 eV, as in HSE06. The coupling narrows r²SCAN's least direct gap by 0.39 eV, to 1.22 eV, which the shift makes 2.19 eV. It narrows r²SCAN's band gap by 0.24 eV, and the same change turns the 2.27 eV in HSE06 into 2.02 eV.", "Some polarisation reaches 1 per μm at 2.19 eV, and at 2.41 eV all of them do, a spread of 0.22 eV. By axis, it is first reached at 2.19 eV across c and 2.41 eV along c.", "Up to 9 eV, the mean ε₂, smoothed by 0.1 eV, has peaks of 8.5 at 2.6 eV and 4.3 at 7.5 eV.", "The mean index rises by 0.4554 from 656 to 486 nm, for an Abbe number of 4.3, which doesn't count, since the crystal absorbs at or near those wavelengths.", "Sunlight (AM1.5G) offers 14.0 mA/cm² above the band gap of 2.02 eV, of which a film 500 nm thick on a mirror, with no reflection at its front, absorbs 10.8 by direct transitions. With only the radiative loss of a perfect absorber with that gap, a film's efficiency would be 17.1%.", "Without the coupling, by the same functional and shift, absorption would reach 1 per μm at 2.58 eV, which is 0.31 eV above its band gap of 2.27 eV; the index at 589 nm would be 2.67; a film's efficiency would be 9.4%.", "HSE06's own gap with the coupling is 1.92 eV, where this spectrum takes 2.02."]}, "run_times": {"this_property": ["r²SCAN single point (9 atoms, 81 k-points): 13 s on 4 vCPUs (Intel Xeon).", "HSE06 single point with band energies (9 atoms, 5×5×5 k-mesh, bands at 5 k-points): 63 s on 16 vCPUs (Intel Xeon).", "r²SCAN+SOC single point with band energies (9 atoms, 81 k-points, with a search for the band edges over many further k-points): 13 s on 16 vCPUs (Intel Xeon).", "r²SCAN+SOC single point with independent-particle optics (9 atoms, 5×5×5 k-mesh, 25×25×25 k-mesh for the optics, 156 bands): 21 min on 16 vCPUs (Intel Xeon).", "r²SCAN single point with independent-particle optics (9 atoms, 5×5×5 k-mesh, 25×25×25 k-mesh for the optics, 78 bands): 2.5 min on 16 vCPUs (Intel Xeon).", "r²SCAN single point with independent-particle optics (9 atoms, 150 k-points, 75-point k-mesh for the optics, 78 bands, k·p interpolation between the k-points): 36 s on 4 vCPUs (Intel Xeon).", "Together these used 6.7 vCPU-hours."]}}